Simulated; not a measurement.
{"formula": "BiAl(BO3)2", "space_group": "C2", "property": "surface energy and band edges", "of": {"face": "(1 0 -1)", "termination": "O, with O at 0.90 Å beneath it as cut"}, "method": {"name": "r²SCAN on a slab, with HSE06 for the band edges that are marked so", "program": "dft", "known_error": "In our tests on ten faces, ionisation energies were on average 0.4 eV off in HSE06 and 0.8 in r²SCAN, and up to 1.1 and 1.7 too low (MgO), and seven faces' affinities 0.3 and 0.4 eV off on average, and up to 0.9 and 1.2; the surface energy is untested."}, "notes": ["The cut parts groups that share a corner in the crystal, and leaves the bridging O on only one of them. Such a face may bond again in a way that wasn't found, and lie much lower.", "The band edges are the crystal's own, and leave out the face's states in the gap.", "The cut isn't flat, but goes round some atoms.", "The slab is bare and stoichiometric. A learned potential (PET-OMat) chose its cut and starting positions, from which r²SCAN relaxed it, with its middle held. A reconstruction may have been missed.", "The remaining notes are on the crystal's structure and ground state.", "With spin–orbit coupling a gap in r²SCAN is usually too narrow, so it needn't be nearer the real one than the gap without."], "caution": "Some of these results are doubtful; see the notes after them.", "structure": {"cell": {"a": 7.521, "b": 5.416, "c": 6.883, "beta": 105.89}, "sites": [["Bi", "2a", 0, 0, 0], ["Al", "2b", 0, 0.7325, 0.5], ["B", "4c", 0.2474, 0.5785, 0.2807], ["O", "4c", 0.1011, 0.9245, 0.7102], ["O", "4c", 0.1571, 0.5525, 0.4228], ["O", "4c", 0.2059, 0.7332, 0.1169]], "relaxed_in": "r²SCAN", "starting_structure": "a calculated one, made by putting other elements into a structure from the Materials Project or the Crystallography Open Database and relaxing it with the learned potential PET-OMat", "slab": {"atoms": 70, "thickness_A": 20.0, "surface_cell": {"a": 5.42, "b": 8.69, "gamma": 90.0}}}, "values": {"surface_energy_J_per_m2": 0.95, "ionisation_energy_eV": 8.55, "electron_affinity_eV": 3.91, "ionisation_energy_hse06_eV": 9.24, "electron_affinity_hse06_eV": 3.69, "gap_at_face_eV": 3.96, "filled_surface_states_above_valence_top_eV": 0.68, "tensile_surface_stress_averaged_over_directions_N_per_m": -0.5, "outer_atoms_move_out_from_slab_middle_A": {"O": -0.56}}, "ground_state": {"method": "r²SCAN", "program": "dft", "energy_above_hull_meV_per_atom": 26, "magnetic_order": "none"}, "notes_on_the_results": {"notes": ["Relaxing moves O atoms by up to 1.5 Å, so the values are of a face that has rearranged, and may no longer end as it was cut.", "The surface stress isn't converged with thickness: a thinner slab gives -0.2 N/m.", "The cut breaks 4.2 Al–O (1.72 Å) and 4.2 Bi–O (2.36 Å) bonds per nm², besides 4.2 Bi–O (2.85 Å) contacts, for the two new faces together.", "The values leave out spin–orbit coupling, which takes the crystal's gap from 4.64 to 4.28 eV, and can move both band edges.", "Another cut of this face gives 0.95 J/m².", "The remaining notes are on the crystal's structure and ground state.", "Without spin–orbit coupling, a wide gap in r²SCAN of an oxide of Bi is typically within about 10% of the measured edge of absorption."]}, "run_times": {"this_property": ["The learned potential PET-OMat, first guess at the structure, which DFT may not use (10 atoms): 13 s on 4 vCPUs (Intel Xeon).", "The learned potential PET-OMat, screening and relaxations of candidate slabs, 5 runs (at most 128 atoms): from 2.3 min (1 face) to 7.7 min (12 faces) on 16 vCPUs, summing to 20 min.", "r²SCAN single point, 10 runs: from 11 s (60 atoms, 6 k-points, cell with vacuum) to 2.2 min (50 atoms, 96 k-points, cell with vacuum) on 16 vCPUs, summing to 6.4 min.", "r²SCAN single point, 4 runs: from 7 s (10 atoms, 90 k-points) to 57 s (60 atoms, 12 k-points, cell with vacuum) on 4 vCPUs, summing to 1.8 min.", "r²SCAN single point, 5 runs: from 7 s (10 atoms, 120 k-points) to 79 s (50 atoms, 12 k-points, cell with vacuum) on 4 vCPUs, summing to 2.0 min.", "r²SCAN relaxation in a fixed cell, 5 runs (cell with vacuum): from 23 s (50 atoms, 6 k-points, 8 steps) to 68 s (70 atoms, 6 k-points, 8 steps) on 16 vCPUs, summing to 3.2 min.", "r²SCAN single point with band energies, 3 runs (12 k-points, bands at 22 k-points, cell with vacuum): from 37 s to 2.0 min (both of those: 70 atoms) on 16 vCPUs, summing to 3.6 min.", "r²SCAN single point with band energies, 2 runs (10 atoms, 48 k-points, bands at 1 k-point): 4 s each on 4 vCPUs (AMD EPYC).", "HSE06 single point with band energies (10 atoms, 48 k-points, bands at 3 k-points): 8 s on 16 vCPUs (AMD EPYC).", "HSE06 single point, 3 runs (6 k-points, cell with vacuum): from 48 s (60 atoms) to 59 s (50 atoms) on 16 vCPUs (AMD EPYC), summing to 2.8 min.", "r²SCAN relaxation in a fixed cell (50 atoms, 6 k-points, cell with vacuum, 8 steps): 2.6 min on 4 vCPUs (Intel Xeon Platinum 8488C).", "Together these used 10 vCPU-hours.", "These runs were for 6 cuts of its faces together."]}}